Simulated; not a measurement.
{"formula": "Ba2Al2O5", "space_group": "Imma", "property": "Seebeck coefficient against doping and temperature", "of": {"carriers": "electrons"}, "method": {"name": "Boltzmann equation at a constant relaxation time, on r²SCAN's bands with spin–orbit coupling", "program": "The DFT code and BoltzTraP2 26.3.1", "known_error": "In our only tests with gaps over 1 eV in r²SCAN, on three oxides and TiCoSb, whose gaps reach 2.2 eV, it fell short of all 14 measured coefficients, typically by a third."}, "notes": ["BoltzTraP2 interpolated the bands from 116 k-points that symmetry leaves distinct, and misses further points near the edges by about 1 meV.", "Each mass is that of one parabolic band with as many electrons and the same conductivity or Seebeck coefficient.", "The values without an axis are for grains of all orientations side by side.", "While one sign of carrier conducts, the coefficient depends on how the relaxation time changes with energy, and not on its length. The second set of values has scattering in proportion to the density of states, which in doped crystals missed measurements by more, nearly always falling short, and sometimes had the wrong sign.", "The highest power factor is sought among the dopings of 10¹⁷ to 10²¹ per cm³ that give the coefficient the carriers' own sign, and leave the Fermi level within 0.5 eV of the gap.", "Doping only moves the Fermi level in the static crystal's bands, which is crude at 10²¹ per cm³. Phonon drag and polarons are left out, and whether the crystal can be so doped or so heated isn't calculated.", "The remaining notes are on the crystal's structure and ground state.", "The gap in r²SCAN is typically 20 to 30% too narrow, by our tests."], "caution": "Some of these results are doubtful; see the notes after them.", "structure": {"cell": {"a": 5.687, "b": 14.811, "c": 5.812}, "sites": [["Ba", "8h", 0, 0.1184, 0.5072], ["Al", "4a", 0, 0, 0], ["Al", "4e", 0, 0.25, 0.0748], ["O", "4c", 0.25, 0.25, 0.25], ["O", "8g", 0.25, 0.0063, 0.25], ["O", "8h", 0, 0.1399, 0.9576]], "relaxed_in": "r²SCAN", "starting_structure": "a guess, made by putting other elements into a known structure and scaling its cell"}, "values": {"net_doping_per_cm3": [1e+18, 1e+19, 1e+20, 1e+21], "seebeck_coefficient_microvolt_per_K": {"300 K": [-400, -210, -68, null], "600 K": [-492, -297, -124, null], "900 K": [-547, -351, -168, null]}, "seebeck_coefficient_with_scattering_by_density_of_states_microvolt_per_K": {"300 K": [-347, -163, -38, null], "600 K": [-437, -243, -78, null], "900 K": [-488, -292, -112, null]}, "seebeck_coefficient_by_axis_microvolt_per_K": {"a": {"300 K": [-399, -209, -67, null], "600 K": [-491, -296, -124, null], "900 K": [-546, -350, -168, null]}, "b": {"300 K": [-400, -210, -68, null], "600 K": [-492, -297, -124, null], "900 K": [-546, -349, -166, null]}, "c": {"300 K": [-400, -210, -69, null], "600 K": [-493, -298, -126, null], "900 K": [-549, -353, -170, null]}}, "conductivity_over_relaxation_time_1e18_per_ohm_m_s": {"300 K": [0.056, 0.56, 5.0, null], "600 K": [0.053, 0.52, 4.8, null], "900 K": [0.049, 0.48, 4.5, null]}, "conductivity_over_relaxation_time_by_axis_1e18_per_ohm_m_s": {"a": {"300 K": [0.048, 0.47, 4.2, null], "600 K": [0.044, 0.44, 4.0, null], "900 K": [0.04, 0.4, 3.7, null]}, "b": {"300 K": [0.068, 0.67, 6.1, null], "600 K": [0.063, 0.63, 5.8, null], "900 K": [0.058, 0.58, 5.4, null]}, "c": {"300 K": [0.054, 0.53, 4.9, null], "600 K": [0.05, 0.5, 4.7, null], "900 K": [0.047, 0.47, 4.4, null]}}, "fermi_level_above_the_conduction_band_bottom_eV": {"300 K": [-0.05, 0.01, 0.15, null], "600 K": [-0.17, -0.04, 0.13, null], "900 K": [-0.3, -0.12, 0.1, null]}, "conductivity_mass_in_electron_masses": {"300 K": [0.5, 0.51, 0.56, null], "600 K": [0.54, 0.54, 0.59, null], "900 K": [0.58, 0.58, 0.62, null]}, "seebeck_mass_in_electron_masses": {"300 K": [0.48, 0.48, 0.5, null], "600 K": [0.49, 0.5, 0.51, null], "900 K": [0.51, 0.51, 0.52, null]}, "highest_power_factor_over_relaxation_time_1e10_W_per_m_K2_s": {"300 K": 2.8, "600 K": 7.5, "900 K": 13}, "doping_at_that_power_factor_per_cm3": {"300 K": 3e+19, "600 K": 8e+19, "900 K": 1e+20}, "seebeck_coefficient_at_that_power_factor_microvolt_per_K": {"300 K": -135, "600 K": -139, "900 K": -147}, "gap_of_these_bands_eV": 3.22}, "ground_state": {"method": "r²SCAN", "program": "dft", "energy_above_hull_meV_per_atom": 141, "magnetic_order": "none"}, "notes_on_the_results": {"notes": ["The bands have a gap of 3.22 eV, against a gap of 3.22 eV without spin–orbit coupling.", "Within 0.3 eV of their bottom, the conduction bands have minima at Γ (one valley).", "A null Seebeck coefficient at one doping is where the Fermi level would lie over 0.5 eV beyond the gap, which wasn't calculated.", "The remaining notes are on the crystal's structure and ground state.", "The crystal's relaxation began in space group Ima2 with 18 atoms in the primitive cell, and ended within 0.03 Å of the higher symmetry of space group Imma."]}, "run_times": {"this_property": ["r²SCAN+SOC single point with band energies, 3 runs (18 atoms, 36 k-points): from 16 s (bands at 27 k-points) to 32 s (bands at 85 k-points) on 16 vCPUs (AMD EPYC), summing to 66 s.", "BoltzTraP2, band interpolation and Boltzmann transport (18 atoms, 13 bands, 116 irreducible k-points): 5 s on 4 vCPUs (Intel Xeon).", "BoltzTraP2, band interpolation and search for valleys (18 atoms, 13 bands, 116 irreducible k-points): 2 s on 4 vCPUs (Intel Xeon).", "Together these used 18 vCPU-minutes."]}}